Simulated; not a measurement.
{"formula": "La6SnSb2Te3", "space_group": "C2/m", "property": "orbital make-up of the electronic states", "method": {"name": "r²SCAN+rVV10, with Löwdin's projections of the states", "program": "our DFT code", "known_error": "In our tests on 61 crystals, our DFT code and VASP agreed within 0.05 eV on a centre and 1 point on a share nine times in ten, but another choice of orbitals often changes a share by 10 to 60% of itself, and typically moves a centre by 0.1 eV, or by 0.3 for an early metal's d and 0.7 for a metal's p."}, "notes": ["Our DFT code projects the states on free atoms' orbitals, made orthogonal by Löwdin's method, and our own script averages over energy, so counts and shares are approximate.", "A shell's centre is the mean energy of the middle 80% of its filled states, over all its element's atoms, and its marks are the means around their 10% and 90% points. Its count includes its share of the bonds, so a formally empty shell has one too.", "Energies are from the Fermi level, and states are counted down to −12 eV, or −17 for La 5d, Sn 5s, Sn 5p, Sb 5s, Sb 5p, Te 5s and Te 5p. A shell may have gaps between its marks, so its centre is a mean and needn't be a level. Weight in a distant band can pull a mark far out, and the centre too.", "Densities of states are of both spins, and are converged to about 5%, except beside narrow peaks and in dips. Those at the Fermi level are averaged over about 0.1 eV, so beside a steep edge they take in its tail.", "The rest of the states lies in shells that aren't named, such as most elements' outer s, or in no orbital, as between the atoms. Most metals' empty p shells aren't projected on, so their neighbours' counts and shares take in part of that weight.", "The d shell of La is wide enough to take in part of the neighbours' states, so its weight in the filled states and at the Fermi level can be too high.", "The f shell of La is empty in the free atom, so its count is mixed in from other states, and its weight in the filled states and at the Fermi level depends much on the projection.", "These states are calculated without spin–orbit coupling, which would split Sb 5p, Sn 5p and Te 5p."], "values": {"filled_shells": {"La 5d": {"electrons_per_atom": 2.1, "centre_eV": null, "lower_mark_eV": null, "upper_mark_eV": -0.6}, "La 4f": {"electrons_per_atom": 0.2, "centre_eV": -1.95, "lower_mark_eV": -4.5, "upper_mark_eV": -0.3}, "Sn 5s": {"electrons_per_atom": 1.3, "centre_eV": -6.85, "lower_mark_eV": -7.0, "upper_mark_eV": -6.1}, "Sn 5p": {"electrons_per_atom": 3.0, "centre_eV": -1.32, "lower_mark_eV": -2.3, "upper_mark_eV": -0.9}, "Sb 5s": {"electrons_per_atom": 1.5, "centre_eV": -9.21, "lower_mark_eV": -9.3, "upper_mark_eV": -9.0}, "Sb 5p": {"electrons_per_atom": 3.7, "centre_eV": -2.36, "lower_mark_eV": -3.3, "upper_mark_eV": -1.9}, "Te 5s": {"electrons_per_atom": 1.6, "centre_eV": -11.97, "lower_mark_eV": -12.1, "upper_mark_eV": -11.9}, "Te 5p": {"electrons_per_atom": 4.4, "centre_eV": -3.74, "lower_mark_eV": -4.4, "upper_mark_eV": -2.8}}, "states_at_the_fermi_level_per_eV_per_atom": 0.38, "mean_states_per_eV_per_atom_in_ranges_from_the_fermi_level": {"−1.5 to 0 eV": 0.41, "−0.3 to 0 eV": 0.31, "0 to 0.3 eV": 0.42, "0 to 1.5 eV": 1.26}, "shares_at_the_fermi_level_percent": {"La 5d": 73, "La 4f": 12, "Te 5p": 4, "Sb 5p": 3, "Sn 5p": 3, "the rest": 5}, "states_at_the_fermi_level_per_eV_per_atom_of_its_element": {"La 5d": 0.55, "La 4f": 0.088, "Sn 5s": 0.002, "Sn 5p": 0.14, "Sb 5s": 0.002, "Sb 5p": 0.074, "Te 5s": 0.002, "Te 5p": 0.058}}, "structure": {"cell": {"a": 20.069, "b": 4.611, "c": 9.199, "beta": 103.2}, "sites": [["La", "4i", 0.1634, 0, 0.0867], ["La", "4i", 0.1684, 0, 0.5786], ["La", "4i", 0.4986, 0, 0.7574], ["Sn", "2a", 0, 0, 0], ["Sb", "4i", 0.3329, 0, 0.6657], ["Te", "2c", 0, 0, 0.5], ["Te", "4i", 0.3325, 0, 0.1671]], "relaxed_in": "r²SCAN+rVV10", "starting_structure": "a calculated one from the Alexandria database"}, "ground_state": {"method": "r²SCAN+rVV10", "program": "our DFT code", "energy_above_hull_meV_per_atom": 5, "magnetic_order": "none"}, "notes_on_the_results": {"notes": ["Part of La 5d lies far down, among the s bands, which pull its lower mark down to −7.4 eV, and can pull its centre too, which comes out at −2.67 eV, so neither is given as a value.", "Within 1.5 eV of the Fermi level the density of states, per eV and atom and averaged over about 0.1 eV, is highest (7.18) at the upper end of that range. Within 1.5 eV of the Fermi level it is lowest (0.11) at −0.70 eV."]}, "run_times": {"this_property": ["Our DFT code, r²SCAN+rVV10 single point with density of states (12 atoms, 256 k-points, 1,800-point k-mesh for the density of states): 2.6 min on 16 vCPUs (AMD EPYC)."]}}